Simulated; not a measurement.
{"material": "amorphous SiO₂/largely crystalline HfO₂ with an oxide layer of 75% Zr and 25% Ge", "family": "dipole layers between amorphous silica and largely crystalline hafnia", "design": {"dopant": "Zr", "codopant": "Ge", "share": 25}, "added_cations_1e14_per_cm2": {"Ge": 1.81, "Zr": 5.44}, "method": "Learned potentials made this structure. NEP89 quenched the two films, and PET-MAD relaxed them, and then, with every mass set to 25 u, melted the middle of the stack at 5000 K, held it at 3200 K for 4.5 ps, cooled it to 1400 K in 9 ps and then to 100 K, and relaxed it. r²SCAN at 500 eV (PAW, Γ point, dipole correction) then relaxed it for up to 12 steps, towards 0.12 eV/Å. Atoms tagged 0 stayed where the potentials put them, and those tagged 2 moved as one body. The undoped stacks' and crystalline oxides' values were calculated beforehand in the DFT code, with the same PAW files. A threshold shift is the vacuum step of a blank, which is the same stack with a layer of HfO₂, less this stack's.", "check_against_measurements": "This method missed its check: for six elements, differences between mean shifts were 0.32 V off, where 0.25 was allowed and predicting no change gives 0.44. That supports a large change's direction, and not its size. The other quantities are unchecked. No measured shift was compared for Ge. No measured shift was compared for Zr.", "limits": "There is no silicon channel, gate metal or fixed charge, and the layer was put at the interface by hand. The potentials have no explicit long-range electrostatics. PET-MAD's energies favour large dipoles more than r²SCAN's do, so it probably exaggerates differences between layers. The slab's free faces can set its gap. The melt's height is fixed by an assumed volume for each oxide, which the added thickness mostly repeats.", "note": "This is one small glass. Its step scatters from glass to glass by 0.6 to 1.2 V, depending on the layer, so only the mean of many is a prediction. A state's shares are as the DFT code divides it among the atoms, and another division would give other shares.", "zero_of_the_shifts": "The blank only adds HfO₂ to HfO₂, which should shift nothing, yet its vacuum step lies 0.26 ± 0.05 V from that of the stack with no layer, for an unknown cause. So the zero of these shifts is unsure by about that much, and those from the blank were mostly more negative than the measured ones. This layer's mean shift is negative from the blank and positive from the stack with no layer, so the calculation doesn't show which way it moves a threshold.", "threshold_shift_of_all_cells_V": {"mean": -0.097, "standard_error": 0.07, "cells": 127, "mean_from_the_stack_with_no_layer": 0.168}, "r2SCAN": {"vacuum_step_hafnia_less_silica_eV": -0.645, "slab_gap_eV": 4.003, "highest_filled_state_shares": {"Si": 0.0, "O": 0.95, "Hf": 0.05, "Zr": 0.0, "Ge": 0.0}, "lowest_empty_state_shares": {"Si": 0.0, "O": 0.37, "Hf": 0.18, "Zr": 0.45, "Ge": 0.0}, "threshold_shift_V": 0.248, "largest_force_left_eV_per_angstrom": 0.108, "dopants": {"Ge": {"effective_coordination_number": 3.86, "oxygen_bond_angstrom": 1.745, "share_of_its_oxygens_on_Si": 0.5, "share_of_its_oxygens_on_Hf": 0.38}, "Zr": {"effective_coordination_number": 4.97, "oxygen_bond_angstrom": 2.051, "share_of_its_oxygens_on_Si": 0.31, "share_of_its_oxygens_on_Hf": 0.65}}, "Si_O_Si_bridges": 37, "oxygens_on_one_Si": 22, "O_O_bonds": 0}, "structure_from_the_learned_potentials": {"cell_angstrom": [10.5, 10.5, 30.0], "elements": "Si O O Si Si Si Si O O Si Si O Si O O O O O O Si O O Si O O O O Si O Si O Si O O O O O O Si O O O Si O Si O Si Si O Si O Si Si O O Si O O O O O O O Si O Si O O O O O O O O O O Hf O O O O O O Hf Hf O Hf Hf Hf Hf O Hf O O Hf Hf Hf O O O O O O Hf Hf O O O O O O O Hf O O Hf O O O O O Hf O Hf O O O O O O O Hf O Hf O Hf Hf O O O Hf O Hf Hf Zr O O O Zr Zr O O O Ge O O Zr O Zr Zr O O Ge O O O O O", "tags": "111001111100101010001101100110101000101010111000011100101001101101110101111211211211111112111211211121221121112122111221211122121221121121112211111111111111111111111111", "positions_angstrom": [[1.302, 2.91, 14.477], [4.618, 5.195, 10.147], [3.875, 5.705, 12.705], [3.596, 3.694, 6.592], [5.059, 10.08, 8.412], [6.95, 2.318, 16.541], [10.067, 7.618, 16.353], [10.151, 2.938, 14.367], [4.678, 10.411, 18.351], [3.698, 6.071, 11.136], [6.963, 6.134, 8.179], [6.933, 4.547, 8.47], [6.573, 8.691, 13.275], [4.485, 0.013, 5.202], [1.616, 7.12, 13.531], [4.47, 0.942, 7.716], [2.083, 2.563, 13.089], [0.477, 1.61, 7.859], [4.698, 9.013, 7.264], [1.615, 8.083, 7.051], [7.306, 5.282, 15.579], [10.412, 5.897, 9.263], [4.222, 6.594, 6.545], [0.09, 4.457, 11.435], [8.168, 3.811, 10.662], [10.227, 4.294, 7.201], [6.672, 10.283, 8.578], [4.017, 9.123, 11.318], [4.15, 1.226, 12.119], [5.058, 1.201, 6.199], [8.429, 4.662, 13.203], [3.952, 9.093, 5.8], [9.887, 0.017, 9.635], [4.401, 7.62, 5.264], [2.312, 8.982, 5.842], [0.42, 6.954, 6.978], [10.054, 6.264, 15.483], [8.428, 6.353, 7.477], [4.438, 3.664, 9.691], [5.656, 6.439, 7.287], [7.249, 8.459, 11.826], [4.059, 3.789, 8.14], [2.736, 1.998, 11.709], [3.288, 3.096, 10.679], [7.277, 3.287, 9.421], [4.502, 2.638, 5.748], [7.608, 0.792, 7.68], [0.862, 3.185, 7.676], [8.03, 2.126, 8.551], [7.381, 7.034, 11.034], [4.937, 9.642, 15.621], [0.933, 4.978, 10.125], [9.959, 5.845, 7.717], [2.048, 3.235, 6.576], [0.701, 8.612, 15.731], [10.395, 0.1, 8.113], [6.979, 7.122, 9.476], [1.39, 3.783, 9.103], [3.802, 5.15, 5.944], [4.445, 9.88, 9.932], [4.213, 7.587, 10.93], [8.996, 0.065, 7.25], [10.407, 9.413, 12.037], [5.511, 1.899, 12.869], [0.916, 9.347, 7.852], [9.009, 4.789, 11.66], [5.796, 2.78, 9.897], [6.391, 6.038, 11.8], [6.688, 1.162, 6.364], [2.161, 5.87, 10.656], [2.917, 7.122, 7.46], [8.836, 6.37, 11.274], [3.913, 5.01, 20.086], [5.035, 9.381, 12.815], [9.382, 9.827, 20.019], [6.869, 0.088, 24.798], [8.506, 0.88, 18.771], [6.643, 1.25, 19.876], [8.799, 5.865, 23.158], [1.554, 0.7, 20.554], [5.851, 7.996, 17.172], [10.063, 3.824, 22.417], [9.83, 4.221, 17.312], [8.675, 1.297, 13.74], [9.157, 4.527, 15.315], [1.647, 1.922, 15.691], [8.706, 8.026, 19.117], [5.718, 6.228, 20.059], [0.253, 2.193, 21.394], [5.396, 5.665, 23.668], [9.213, 7.38, 21.002], [5.776, 2.086, 21.761], [10.023, 0.73, 17.526], [3.709, 9.256, 23.626], [2.655, 6.773, 19.848], [10.441, 5.786, 21.816], [7.735, 7.443, 22.452], [3.945, 7.178, 21.456], [5.227, 5.377, 18.046], [8.58, 8.281, 16.306], [6.781, 4.666, 24.642], [2.552, 10.106, 14.605], [0.501, 7.366, 22.922], [5.629, 9.707, 23.608], [1.067, 4.073, 18.424], [6.643, 8.108, 20.635], [7.543, 2.531, 22.709], [6.435, 5.866, 21.897], [5.484, 2.804, 16.959], [3.999, 10.313, 20.787], [2.121, 2.328, 22.543], [1.483, 3.461, 20.295], [2.873, 0.4, 22.371], [6.194, 7.736, 23.778], [7.423, 9.52, 18.479], [5.85, 9.905, 19.952], [1.228, 7.835, 20.568], [6.514, 0.12, 21.991], [4.755, 3.952, 22.645], [7.604, 6.238, 19.0], [3.642, 6.396, 24.17], [3.03, 3.878, 21.655], [10.154, 0.14, 14.506], [6.966, 9.36, 16.221], [8.678, 9.122, 23.069], [10.022, 0.656, 22.513], [3.585, 7.131, 16.004], [9.034, 2.252, 24.748], [6.441, 4.039, 19.913], [1.97, 5.491, 22.136], [4.589, 1.142, 23.195], [2.975, 0.846, 19.138], [6.957, 1.306, 12.592], [8.311, 0.781, 23.629], [4.083, 7.789, 18.949], [10.37, 9.126, 21.765], [8.435, 3.908, 23.843], [4.733, 5.056, 14.958], [4.186, 2.397, 20.425], [10.101, 5.077, 19.835], [2.592, 7.524, 22.926], [1.588, 9.455, 22.674], [4.753, 3.526, 18.69], [0.814, 0.199, 16.189], [2.864, 5.919, 14.464], [7.26, 0.739, 16.736], [2.632, 9.384, 12.034], [6.277, 7.409, 14.23], [6.229, 5.134, 13.497], [3.817, 8.793, 17.179], [5.029, 1.435, 14.392], [5.527, 3.479, 12.749], [1.997, 5.691, 18.259], [4.209, 10.414, 14.231], [1.691, 4.406, 14.96], [7.362, 9.789, 14.195], [5.634, 6.197, 16.313], [9.583, 1.572, 12.048], [8.405, 4.289, 19.075], [1.166, 8.984, 13.461], [10.226, 7.512, 17.972], [1.64, 1.11, 10.938], [0.03, 0.419, 11.174], [2.242, 10.109, 17.66], [7.708, 2.69, 15.14], [7.864, 2.77, 17.828], [9.334, 2.415, 19.92], [2.825, 2.71, 18.231]]}, "structure_after_r2SCAN": {"cell_angstrom": [10.5, 10.5, 30.0], "elements": "Si O O Si Si Si Si O O Si Si O Si O O O O O O Si O O Si O O O O Si O Si O Si O O O O O O Si O O O Si O Si O Si Si O Si O Si Si O O Si O O O O O O O Si O Si O O O O O O O O O O Hf O O O O O O Hf Hf O Hf Hf Hf Hf O Hf O O Hf Hf Hf O O O O O O Hf Hf O O O O O O O Hf O O Hf O O O O O Hf O Hf O O O O O O O Hf O Hf O Hf Hf O O O Hf O Hf Hf Zr O O O Zr Zr O O O Ge O O Zr O Zr Zr O O Ge O O O O O", "tags": "111001111100101010001101100110101000101010111000011100101001101101110101111211211211111112111211211121221121112122111221211122121221121121112211111111111111111111111111", "positions_angstrom": [[1.346, 2.564, 14.439], [4.619, 5.143, 10.139], [3.938, 5.545, 12.677], [3.596, 3.694, 6.592], [5.059, 10.08, 8.412], [7.055, 1.762, 16.578], [10.185, 7.177, 16.307], [10.198, 2.629, 14.321], [4.763, 9.891, 18.383], [3.707, 6.003, 11.14], [6.963, 6.134, 8.179], [6.933, 4.547, 8.47], [6.662, 8.536, 13.264], [4.485, 0.013, 5.202], [1.687, 6.899, 13.464], [4.47, 0.942, 7.716], [2.129, 2.135, 13.07], [0.477, 1.61, 7.859], [4.698, 9.013, 7.264], [1.615, 8.083, 7.051], [7.307, 4.919, 15.548], [10.409, 5.885, 9.271], [4.222, 6.594, 6.545], [0.118, 4.362, 11.427], [8.179, 3.725, 10.652], [10.227, 4.294, 7.201], [6.672, 10.283, 8.578], [4.074, 9.065, 11.326], [4.274, 1.084, 11.906], [5.058, 1.201, 6.199], [8.455, 4.434, 13.204], [3.952, 9.093, 5.8], [9.865, -0.019, 9.617], [4.401, 7.62, 5.264], [2.312, 8.982, 5.842], [0.42, 6.954, 6.978], [10.184, 5.81, 15.455], [8.428, 6.353, 7.477], [4.42, 3.614, 9.69], [5.656, 6.439, 7.287], [7.329, 8.348, 11.816], [4.059, 3.789, 8.14], [2.809, 1.798, 11.622], [3.277, 3.034, 10.694], [7.263, 3.272, 9.404], [4.502, 2.638, 5.748], [7.608, 0.792, 7.68], [0.862, 3.185, 7.676], [8.03, 2.126, 8.551], [7.423, 6.914, 11.046], [5.033, 9.342, 15.634], [0.93, 4.958, 10.13], [9.959, 5.845, 7.717], [2.048, 3.235, 6.576], [0.773, 8.23, 15.718], [10.395, 0.1, 8.113], [7.005, 7.074, 9.502], [1.39, 3.783, 9.103], [3.802, 5.15, 5.944], [4.462, 9.79, 9.915], [4.22, 7.52, 10.961], [8.996, 0.065, 7.25], [10.553, 9.184, 11.898], [5.557, 1.666, 12.801], [0.916, 9.347, 7.852], [9.035, 4.65, 11.675], [5.79, 2.747, 9.871], [6.416, 5.938, 11.811], [6.688, 1.162, 6.364], [2.162, 5.84, 10.669], [2.917, 7.122, 7.46], [8.863, 6.239, 11.323], [3.978, 4.372, 20.106], [5.119, 9.22, 12.832], [9.481, 9.164, 20.024], [6.956, -0.615, 24.803], [8.565, 0.265, 18.78], [6.743, 0.596, 19.917], [8.886, 5.161, 23.163], [1.65, 0.004, 20.581], [5.862, 7.522, 17.133], [10.15, 3.121, 22.422], [9.841, 3.719, 17.291], [8.73, 0.934, 13.722], [9.166, 4.139, 15.309], [1.623, 1.618, 15.718], [8.811, 7.404, 19.11], [5.814, 5.535, 20.113], [0.331, 1.496, 21.396], [5.484, 4.961, 23.673], [9.277, 6.694, 20.996], [5.851, 1.39, 21.781], [10.096, 0.231, 17.534], [3.797, 8.552, 23.631], [2.742, 6.154, 19.78], [10.539, 5.095, 21.822], [7.823, 6.739, 22.457], [4.02, 6.523, 21.41], [5.205, 4.835, 18.078], [8.697, 7.812, 16.222], [6.869, 3.962, 24.647], [2.628, 9.745, 14.709], [0.589, 6.662, 22.927], [5.716, 9.004, 23.613], [1.114, 3.396, 18.396], [6.686, 7.429, 20.647], [7.63, 1.828, 22.713], [6.539, 5.152, 21.914], [5.597, 2.305, 16.941], [4.122, 9.689, 20.808], [2.208, 1.624, 22.548], [1.573, 2.747, 20.269], [2.961, -0.304, 22.376], [6.282, 7.032, 23.783], [7.517, 8.884, 18.473], [5.94, 9.247, 19.946], [1.274, 7.09, 20.581], [6.602, -0.583, 21.996], [4.842, 3.248, 22.65], [7.675, 5.628, 18.959], [3.73, 5.693, 24.175], [3.103, 3.185, 21.655], [10.292, -0.218, 14.442], [7.048, 8.808, 16.157], [8.765, 8.418, 23.074], [10.109, -0.047, 22.518], [3.589, 6.729, 15.999], [9.121, 1.548, 24.752], [6.507, 3.449, 19.866], [2.057, 4.787, 22.14], [4.677, 0.439, 23.199], [3.078, 0.281, 19.192], [7.007, 1.049, 12.595], [8.399, 0.077, 23.634], [3.963, 7.345, 18.852], [10.454, 8.433, 21.78], [8.523, 3.204, 23.848], [4.761, 4.752, 14.88], [4.289, 1.764, 20.401], [10.208, 4.413, 19.827], [2.68, 6.82, 22.931], [1.675, 8.751, 22.679], [4.796, 2.945, 18.673], [0.902, -0.185, 16.18], [2.876, 5.634, 14.409], [7.32, 0.177, 16.775], [2.727, 9.351, 12.114], [6.414, 7.282, 14.268], [6.269, 4.934, 13.465], [3.847, 8.398, 17.119], [4.963, 1.203, 14.293], [5.648, 3.254, 12.738], [2.08, 4.977, 18.249], [4.263, 10.13, 14.293], [1.801, 4.054, 14.84], [7.5, 9.584, 14.196], [5.609, 5.696, 16.388], [9.67, 1.316, 12.07], [8.494, 3.702, 19.06], [1.21, 8.758, 13.421], [10.324, 6.987, 17.923], [1.72, 0.946, 10.785], [0.132, 0.241, 11.125], [2.307, 9.702, 17.629], [7.828, 2.223, 15.217], [7.947, 2.16, 17.886], [9.425, 1.765, 19.932], [2.92, 2.109, 18.211]]}, "run_times": ["melt and quench of 2 cells with the learned potential PET-MAD, 64 runs (168 atoms): 2,061 to 4,903 s each on 4 vCPUs (AMD EPYC, Intel Xeon).", "r²SCAN relaxation, 128 runs (168 atoms): 101 to 600 s each on 16 vCPUs (AMD EPYC, Intel Xeon).", "HSE06 single point, 4 runs (168 atoms): 434 to 776 s each on 16 vCPUs (AMD EPYC, Intel Xeon)."]}